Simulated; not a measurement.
{"material": "amorphous SiO₂/largely crystalline HfO₂ with an oxide layer of 75% Po and 25% La", "family": "dipole layers between amorphous silica and largely crystalline hafnia", "design": {"dopant": "La", "codopant": "Po", "share": 75}, "added_cations_1e14_per_cm2": {"La": 1.81, "Po": 5.44}, "method": "Learned potentials made this structure. NEP89 quenched the two films, and PET-MAD relaxed them, and then, with every mass set to 25 u, melted the middle of the stack at 5000 K, held it at 3200 K for 4.5 ps, cooled it to 1400 K in 9 ps and then to 100 K, and relaxed it. r²SCAN at 500 eV (PAW, Γ point, dipole correction) then relaxed it for up to 12 steps, towards 0.12 eV/Å. Atoms tagged 0 stayed where the potentials put them, and those tagged 2 moved as one body. The undoped stacks' and crystalline oxides' values were calculated beforehand in the DFT code, with the same PAW files. A threshold shift is the vacuum step of a blank, which is the same stack with a layer of HfO₂, less this stack's.", "check_against_measurements": "This method missed its check: for six elements, differences between mean shifts were 0.32 V off, where 0.25 was allowed and predicting no change gives 0.44. That supports a large change's direction, and not its size. The other quantities are unchecked. No measured shift was compared for Po.", "limits": "There is no silicon channel, gate metal or fixed charge, and the layer was put at the interface by hand. The potentials have no explicit long-range electrostatics. PET-MAD's energies favour large dipoles more than r²SCAN's do, so it probably exaggerates differences between layers. The slab's free faces can set its gap. The melt's height is fixed by an assumed volume for each oxide, which the added thickness mostly repeats.", "note": "This is one small glass. Its step scatters from glass to glass by 0.6 to 1.2 V, depending on the layer, so only the mean of many is a prediction. A state's shares are as the DFT code divides it among the atoms, and another division would give other shares.", "zero_of_the_shifts": "The blank only adds HfO₂ to HfO₂, which should shift nothing, yet its vacuum step lies 0.26 ± 0.05 V from that of the stack with no layer, for an unknown cause. So the zero of these shifts is unsure by about that much, and those from the blank were mostly more negative than the measured ones.", "threshold_shift_of_all_cells_V": {"mean": -0.697, "standard_error": 0.066, "cells": 127, "mean_from_the_stack_with_no_layer": -0.438}, "r2SCAN": {"vacuum_step_hafnia_less_silica_eV": -0.569, "slab_gap_eV": 2.797, "highest_filled_state_shares": {"Si": 0.0, "O": 0.95, "Hf": 0.05, "Po": 0.0, "La": 0.0}, "lowest_empty_state_shares": {"Si": 0.01, "O": 0.5, "Hf": 0.03, "Po": 0.44, "La": 0.02}, "threshold_shift_V": -0.974, "largest_force_left_eV_per_angstrom": 0.39, "dopants": {"La": {"effective_coordination_number": 4.96, "oxygen_bond_angstrom": 2.4, "share_of_its_oxygens_on_Si": 0.1, "share_of_its_oxygens_on_Hf": 0.4}, "Po": {"effective_coordination_number": 3.38, "oxygen_bond_angstrom": 2.062, "share_of_its_oxygens_on_Si": 0.17, "share_of_its_oxygens_on_Hf": 0.44}}, "Si_O_Si_bridges": 46, "oxygens_on_one_Si": 4, "O_O_bonds": 0}, "structure_from_the_learned_potentials": {"cell_angstrom": [10.5, 10.5, 30.0], "elements": "Si O Si Si Si O O O O Si O O Si O O O O O Si O O Si O O Si Si O Si O Si O O O O Si O O Si O Si O O O Si Si O Si Si Si O Si O O O Si O O O O O O O O Si O O O O O Si O O Hf O Hf O O O O O O Hf O O O Hf Hf O Hf O O Hf Hf Hf O O Hf O Hf O O Hf Hf Hf O Hf O O O Hf O O Hf Hf Hf O O O O O O Hf O O Hf O O O O O O O O O O Hf O O Hf Hf O O O O Po O O O O Po O O O Po La O La O O O Po O O O Po Po O", "tags": "00001001110001000001110011011001110110111000011011000011100110111100100022121212221221212222211121112112212222112212212112211122222111111211111111111111111111111111111", "positions_angstrom": [[8.664, 9.329, 6.465], [10.185, 8.838, 6.404], [7.684, 6.596, 6.318], [7.259, 2.282, 8.744], [7.866, 8.659, 11.929], [2.057, 10.131, 6.386], [5.978, 1.662, 7.95], [2.633, 5.426, 11.41], [3.836, 7.634, 12.089], [2.773, 2.364, 9.32], [9.453, 3.037, 5.471], [3.985, 9.291, 7.861], [4.941, 5.082, 6.491], [10.206, 10.238, 9.887], [10.035, 4.465, 7.72], [1.264, 8.725, 8.45], [8.048, 9.364, 7.985], [1.68, 3.224, 8.517], [7.469, 8.053, 8.785], [3.922, 7.783, 15.671], [3.571, 7.263, 9.608], [2.536, 0.352, 13.795], [6.226, 5.941, 5.975], [8.746, 0.332, 5.855], [5.232, 4.393, 9.454], [3.822, 6.424, 10.984], [8.416, 2.32, 7.629], [9.093, 0.624, 10.693], [4.104, 3.232, 9.63], [5.539, 1.998, 6.404], [4.389, 0.881, 6.134], [0.258, 5.903, 12.586], [0.291, 7.795, 10.78], [7.868, 1.314, 9.89], [3.386, 0.126, 7.176], [2.129, 1.888, 10.726], [0.438, 4.827, 10.175], [2.026, 5.938, 6.339], [8.419, 10.207, 11.838], [3.558, 9.193, 11.589], [6.707, 3.683, 9.391], [6.88, 1.986, 5.482], [7.811, 8.13, 5.717], [4.512, 8.522, 9.163], [0.859, 4.606, 8.634], [9.971, 1.85, 11.305], [0.975, 2.022, 11.836], [1.22, 8.806, 6.828], [1.118, 4.942, 11.636], [5.117, 5.434, 10.735], [9.922, 4.499, 6.091], [8.8, 5.603, 5.696], [1.813, 5.718, 7.94], [5.887, 7.891, 8.644], [0.078, 7.522, 12.383], [1.108, 3.53, 12.449], [6.599, 8.512, 12.865], [4.932, 5.23, 8.095], [3.539, 5.602, 5.873], [2.159, 9.51, 10.818], [1.254, 0.969, 13.028], [0.9, 5.006, 5.575], [4.696, 9.486, 10.457], [0.853, 9.077, 9.961], [7.806, 8.126, 10.364], [9.022, 7.786, 12.703], [4.967, 3.49, 6.18], [1.839, 7.519, 6.086], [3.156, 1.637, 14.661], [8.409, 1.913, 6.058], [7.998, 6.759, 7.933], [3.024, 1.074, 8.419], [6.185, 5.268, 23.003], [7.297, 3.518, 22.712], [4.464, 0.015, 20.398], [10.018, 0.015, 22.515], [3.15, 6.952, 18.834], [7.628, 1.768, 24.526], [5.106, 2.056, 17.012], [4.819, 1.765, 24.478], [10.017, 3.51, 22.511], [3.521, 0.015, 24.101], [1.127, 8.295, 13.302], [2.049, 0.014, 22.709], [7.299, 0.02, 22.713], [9.553, 9.405, 17.18], [0.934, 1.765, 22.992], [5.876, 5.308, 20.927], [0.935, 8.765, 22.994], [2.377, 8.766, 24.524], [2.376, 1.768, 24.518], [8.773, 3.515, 24.099], [0.935, 5.264, 22.993], [9.848, 3.615, 20.423], [8.392, 10.42, 18.743], [9.517, 0.274, 15.802], [6.186, 8.769, 23.001], [3.386, 1.893, 20.359], [9.724, 6.997, 20.38], [8.822, 7.67, 18.527], [4.769, 0.018, 22.518], [4.668, 6.992, 20.353], [1.93, 8.612, 19.165], [8.772, 0.017, 24.101], [7.63, 5.266, 24.529], [2.082, 5.265, 19.374], [10.071, 1.766, 24.471], [4.82, 5.266, 24.477], [2.047, 7.015, 22.711], [6.183, 1.768, 23.002], [1.267, 8.791, 17.155], [8.629, 1.974, 20.175], [3.522, 7.014, 24.103], [3.519, 3.515, 24.102], [9.65, 0.0, 20.401], [10.016, 7.014, 22.511], [4.819, 8.765, 24.474], [3.415, 8.728, 20.614], [2.376, 5.265, 24.523], [7.93, 2.192, 17.164], [5.904, 1.714, 20.814], [8.775, 7.015, 24.102], [7.629, 8.771, 24.528], [0.615, 1.658, 20.85], [1.792, 1.63, 19.151], [3.386, 5.291, 20.838], [4.768, 7.015, 22.518], [10.071, 5.263, 24.468], [4.768, 3.515, 22.519], [2.048, 3.517, 22.706], [10.071, 8.76, 24.47], [8.555, 8.736, 20.658], [0.642, 8.749, 20.79], [5.906, 8.81, 20.83], [0.797, 3.535, 18.976], [7.069, 8.741, 19.041], [0.68, 5.25, 20.95], [7.297, 7.019, 22.718], [7.021, 1.682, 18.924], [4.748, 3.646, 20.378], [0.411, 10.453, 18.816], [0.666, 6.795, 18.941], [2.998, 10.424, 18.856], [6.18, 3.52, 18.904], [4.072, 0.44, 16.561], [3.648, 10.214, 12.824], [8.819, 5.222, 19.955], [9.85, 4.706, 15.486], [2.883, 4.432, 15.824], [1.598, 3.004, 15.476], [9.011, 2.556, 14.178], [9.758, 7.594, 16.011], [6.67, 3.428, 15.017], [9.15, 6.022, 17.095], [6.173, 8.199, 15.118], [7.497, 9.01, 16.848], [5.162, 4.352, 16.963], [5.887, 7.171, 18.729], [2.193, 9.879, 15.027], [3.577, 4.043, 18.654], [8.213, 4.485, 14.24], [5.757, 10.478, 18.773], [5.504, 10.423, 15.254], [7.41, 5.859, 15.906], [1.91, 7.842, 15.387], [7.766, 1.351, 15.357], [2.047, 1.873, 17.098]]}, "structure_after_r2SCAN": {"cell_angstrom": [10.5, 10.5, 30.0], "elements": "Si O Si Si Si O O O O Si O O Si O O O O O Si O O Si O O Si Si O Si O Si O O O O Si O O Si O Si O O O Si Si O Si Si Si O Si O O O Si O O O O O O O O Si O O O O O Si O O Hf O Hf O O O O O O Hf O O O Hf Hf O Hf O O Hf Hf Hf O O Hf O Hf O O Hf Hf Hf O Hf O O O Hf O O Hf Hf Hf O O O O O O Hf O O Hf O O O O O O O O O O Hf O O Hf Hf O O O O Po O O O O Po O O O Po La O La O O O Po O O O Po Po O", "tags": "00001001110001000001110011011001110110111000011011000011100110111100100022121212221221212222211121112112212222112212212112211122222111111211111111111111111111111111111", "positions_angstrom": [[8.664, 9.329, 6.465], [10.185, 8.838, 6.404], [7.684, 6.596, 6.318], [7.259, 2.282, 8.744], [7.871, 8.676, 11.906], [2.057, 10.131, 6.386], [5.978, 1.662, 7.95], [2.614, 5.47, 11.414], [3.807, 7.693, 12.072], [2.776, 2.367, 9.318], [9.453, 3.037, 5.471], [3.985, 9.291, 7.861], [4.941, 5.082, 6.491], [10.221, 10.275, 9.858], [10.035, 4.465, 7.72], [1.264, 8.725, 8.45], [8.048, 9.364, 7.985], [1.68, 3.224, 8.517], [7.469, 8.053, 8.785], [3.86, 7.826, 15.676], [3.545, 7.287, 9.595], [2.576, 0.517, 13.768], [6.226, 5.941, 5.975], [8.746, 0.332, 5.855], [5.222, 4.402, 9.456], [3.795, 6.467, 10.98], [8.416, 2.32, 7.629], [9.104, 0.644, 10.678], [4.104, 3.234, 9.626], [5.539, 1.998, 6.404], [4.389, 0.881, 6.134], [0.244, 5.94, 12.582], [0.302, 7.847, 10.805], [7.861, 1.313, 9.884], [3.386, 0.126, 7.176], [2.129, 1.908, 10.72], [0.432, 4.852, 10.167], [2.026, 5.938, 6.339], [8.452, 10.21, 11.815], [3.56, 9.262, 11.578], [6.699, 3.684, 9.394], [6.88, 1.986, 5.482], [7.811, 8.13, 5.717], [4.512, 8.522, 9.163], [0.859, 4.606, 8.634], [9.96, 1.889, 11.277], [0.963, 2.048, 11.816], [1.22, 8.806, 6.828], [1.103, 4.978, 11.631], [5.078, 5.471, 10.703], [9.922, 4.499, 6.091], [8.8, 5.603, 5.696], [1.813, 5.718, 7.94], [5.887, 7.891, 8.644], [0.078, 7.571, 12.408], [1.107, 3.558, 12.428], [6.562, 8.558, 12.778], [4.932, 5.23, 8.095], [3.539, 5.602, 5.873], [2.166, 9.563, 10.796], [1.228, 0.976, 12.987], [0.9, 5.006, 5.575], [4.703, 9.507, 10.437], [0.859, 9.11, 9.958], [7.84, 8.116, 10.35], [9.008, 7.804, 12.708], [4.967, 3.49, 6.18], [1.839, 7.519, 6.086], [3.076, 1.909, 14.517], [8.409, 1.913, 6.058], [7.998, 6.759, 7.933], [3.024, 1.074, 8.419], [5.897, 5.689, 22.881], [7.009, 3.939, 22.59], [4.186, 0.42, 20.3], [9.73, 0.436, 22.393], [2.898, 7.377, 18.73], [7.34, 2.19, 24.404], [5.163, 2.444, 16.874], [4.531, 2.186, 24.356], [9.729, 3.932, 22.388], [3.233, 0.436, 23.979], [1.112, 8.338, 13.342], [1.761, 0.435, 22.587], [7.011, 0.441, 22.591], [9.366, 9.789, 17.081], [0.646, 2.186, 22.87], [5.608, 5.74, 20.801], [0.647, 9.186, 22.872], [2.089, 9.187, 24.402], [2.088, 2.189, 24.395], [8.485, 3.936, 23.977], [0.647, 5.685, 22.87], [9.606, 4.033, 20.298], [8.082, 10.85, 18.654], [9.317, 0.671, 15.719], [5.898, 9.19, 22.879], [3.123, 2.337, 20.19], [9.473, 7.407, 20.281], [8.602, 8.079, 18.443], [4.481, 0.439, 22.396], [4.406, 7.405, 20.239], [1.672, 9.017, 19.087], [8.484, 0.438, 23.979], [7.342, 5.687, 24.406], [1.841, 5.673, 19.251], [9.783, 2.187, 24.349], [4.532, 5.688, 24.355], [1.76, 7.436, 22.588], [5.895, 2.189, 22.88], [1.112, 9.172, 17.074], [8.367, 2.419, 20.052], [3.234, 7.435, 23.98], [3.231, 3.936, 23.979], [9.358, 0.425, 20.291], [9.728, 7.435, 22.389], [4.531, 9.186, 24.352], [3.142, 9.133, 20.539], [2.088, 5.686, 24.401], [7.898, 2.676, 17.11], [5.642, 2.09, 20.635], [8.487, 7.436, 23.98], [7.341, 9.192, 24.406], [0.339, 2.065, 20.715], [1.521, 2.027, 19.02], [3.118, 5.693, 20.721], [4.48, 7.437, 22.396], [9.783, 5.684, 24.345], [4.48, 3.936, 22.397], [1.76, 3.938, 22.584], [9.783, 9.182, 24.348], [8.276, 9.147, 20.559], [0.354, 9.163, 20.671], [5.632, 9.279, 20.678], [0.572, 3.944, 18.847], [6.839, 9.128, 18.924], [0.419, 5.67, 20.822], [7.009, 7.44, 22.596], [6.781, 2.142, 18.775], [4.504, 4.079, 20.238], [0.116, 10.846, 18.683], [0.411, 7.182, 18.808], [2.724, 10.816, 18.785], [5.981, 3.982, 18.799], [4.117, 0.778, 16.683], [3.66, 10.331, 12.776], [8.574, 5.636, 19.812], [9.732, 5.127, 15.476], [2.834, 4.685, 15.571], [1.58, 3.235, 15.312], [8.924, 2.964, 14.12], [9.596, 7.987, 15.95], [6.604, 3.906, 14.946], [8.951, 6.437, 17.044], [6.052, 8.478, 15.056], [7.314, 9.384, 16.773], [5.017, 4.83, 16.82], [5.649, 7.567, 18.628], [2.304, 10.051, 15.015], [3.393, 4.525, 18.495], [8.188, 4.866, 14.17], [5.418, 10.873, 18.537], [5.356, 10.676, 15.258], [7.231, 6.312, 15.865], [1.854, 8.066, 15.451], [7.629, 1.829, 15.34], [1.959, 2.264, 17.003]]}, "run_times": ["melt and quench of 2 cells with the learned potential PET-MAD, 64 runs (167 atoms): 2,121 to 5,614 s each on 4 vCPUs (AMD EPYC, Intel Xeon).", "r²SCAN relaxation, 128 runs (167 atoms): 525 to 2,650 s each on 16 vCPUs (AMD EPYC, Intel Xeon).", "HSE06 single point, 4 runs (167 atoms): 605 to 1,013 s each on 16 vCPUs (AMD EPYC)."]}